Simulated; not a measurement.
{"formula": "CuTi4Se8", "space_group": "F-43m", "property": "magnetic ordering temperature, exchange couplings and magnons", "method": {"name": "r²SCAN linear response, with a classical Monte Carlo", "program": "The DFT code and UppASD 6.0.2"}, "notes": ["The spins are turned slightly, with all the electrons free to relax, and the energy is mapped on E = −Σ J e·e over pairs of unit vectors, so a positive J favours parallel spins.", "The Curie–Weiss temperature is much rougher than an ordering temperature, and can have the wrong sign where couplings compete.", "A coupling's neighbours are the number of such pairs that an atom of its first site has, on average."], "caution": "Some of these results are doubtful; see the notes after them.", "values": {"curie_temperature_K": 28, "mean_field_temperature_K": 45, "curie_weiss_temperature_K": 45, "model_keeps_the_order": true, "magnon_bandwidth_meV": 212, "spin_wave_stiffness_meV_Å2": 460, "exchange_stiffness_pJ_per_m": 0.41, "mean_spins_with_what_they_induce_μB": {"Ti": 0.16}, "chief_couplings": [{"pair": "Ti–Ti", "distance_Å": 3.55, "neighbours": 3, "J_meV": 2.53}, {"pair": "Ti–Ti", "distance_Å": 3.82, "neighbours": 3, "J_meV": 1.0}, {"pair": "Ti–Ti", "distance_Å": 6.38, "neighbours": 12, "J_meV": -0.09}, {"pair": "Ti–Ti", "distance_Å": 7.37, "neighbours": 6, "J_meV": 0.46}, {"pair": "Ti–Ti", "distance_Å": 7.37, "neighbours": 6, "J_meV": -0.1}, {"pair": "Ti–Ti", "distance_Å": 9.65, "neighbours": 12, "J_meV": -0.12}, {"pair": "Ti–Ti", "distance_Å": 10.92, "neighbours": 3, "J_meV": 0.4}, {"pair": "Ti–Ti", "distance_Å": 11.18, "neighbours": 3, "J_meV": 0.13}]}, "structure": {"cell": {"a": 10.42}, "sites": [["Cu", "4a", 0, 0, 0], ["Ti", "16e", 0.3795, 0.3795, 0.3795], ["Se", "16e", 0.1302, 0.1302, 0.1302], ["Se", "16e", 0.6234, 0.6234, 0.6234]], "relaxed_in": "r²SCAN", "starting_structure": "a calculated one from the Alexandria database"}, "ground_state": {"method": "r²SCAN", "program": "dft", "energy_above_hull_meV_per_atom": 5, "magnetic_order": "ferromagnetic", "kind_of_order_is_decided_in_this_method": false}, "notes_on_the_results": {"notes": ["No d or f shell in it has a moment of over 0.25 μB, so the model takes the atoms with the largest moments for its spins. Such moments needn't act as rigid spins, so its temperatures may be far off.", "In this calculation it is a metal.", "All of one atom's couplings add up to: Ti +11.6 meV. The model fades them out between 12 and 24 Å, and each sum is of the faded ones, though the chief couplings are given whole.", "In the model this order is stable against every small turn, so no spiral, canting or other order lies lower.", "Moments this small change their size as they turn, which the model leaves out, so the temperatures may be wrong by a factor of two or more. Couplings that oppose this order cancel 31% of those that favour it. The Monte Carlo's figure is sensitive to errors in that share.", "The magnons are from linear spin-wave theory without anisotropy. The higher magnons would be broadened by the electrons' spin flips. The model holds these small moments at a fixed size, so its magnons may be far off.", "The response is on a k-mesh of 343 points, with a smearing of 0.1 eV.", "A metal's distant couplings converge slowly. In our test on 142 metals of up to 16 atoms, by the force theorem, a k-mesh 1.5 times as fine, with the couplings faded out by 36 Å, changed the mean-field temperature by a median 1%. It changed those stiffnesses and magnon speeds that we would give as values by a median 3%, and one in ten by over 14%, and it reversed the order's stability against small turns in 9 of the metals.", "The remaining notes are on the crystal's structure and ground state.", "The magnetic order is undecided, since the lowest states are too close to rank with confidence. DFT often gives a metal weak moments that the real one lacks, so this one's may not be real."]}, "run_times": {"this_property": ["r²SCAN single point (13 atoms, 4×4×4 k-mesh, spin-polarised, light settings): 14 s on 4 vCPUs (AMD EPYC).", "r²SCAN single point with exchange couplings (13 atoms, 7×7×7 k-mesh, spin-polarised): 21 min on 8 vCPUs (Intel Xeon).", "UppASD, classical Heisenberg Monte Carlo temperature scan with the model's ground state and spin waves (4 spins and 1,564 couplings per cell, supercells of some thousands of spins): 5.6 min on 2 vCPUs (AMD EPYC).", "Together these used 3.0 vCPU-hours."]}}